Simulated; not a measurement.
{"material": "amorphous Zr₄₈Al₃₁Hf₂₁ oxide", "nominal_atomic_percent": {"Al": 10.9, "Hf": 7.38, "O": 64.85, "Zr": 16.87}, "how_its_cells_were_made": "The learned potential PET-MAD-S 1.6 cooled 6 melts of about 100 atoms (starting temperature 3300 to 4400 K) at 74 to 98 K/ps, with its pressure corrected to DFT's, to 45% of their starting temperature, and then to 300 K in a few ps. VASP, in r²SCAN+rVV10 without spin, then relaxed each glass's atoms and volume at 0 K. Springs kept the hot anions from pairing. So fast a quench leaves more disorder than a real glass has, and the composition may really crystallise or unmix.", "cell": "Number 4 of 6. One cell's values scatter about the glass's.", "atoms_in_the_cell": {"Al": 12, "Hf": 7, "O": 66, "Zr": 17}, "structure": {"method": "A learned potential's quench, last relaxed in r²SCAN+rVV10 by our DFT code.", "cubic_cell_side_angstrom": 10.605, "positions_angstrom": {"Al": [[7.04, 4.28, 1.81], [4.27, 8.21, 8.97], [1.02, 0.33, 8.99], [1.94, 7.05, 6.84], [9.51, 9.87, 2.57], [7.63, 10.28, 4.92], [0.02, 4.41, 0.81], [2.12, 6.32, 2.09], [10.03, 7.6, 0.42], [1.64, 7.99, 9.81], [5.53, 2.08, 5.36], [9.53, 6.16, 6.37]], "Hf": [[10.46, 1.01, 5.56], [4.18, 5.0, 5.42], [8.73, 5.72, 9.5], [4.51, 9.25, 5.82], [8.09, 3.62, 4.76], [9.71, 6.36, 3.06], [4.97, 5.87, 0.73]], "O": [[7.23, 1.38, 5.22], [7.97, 5.23, 5.87], [7.13, 5.54, 8.39], [9.34, 3.84, 10.02], [9.22, 2.38, 6.9], [3.89, 9.2, 3.89], [10.27, 5.41, 4.86], [4.67, 0.36, 1.09], [8.25, 7.33, 4.07], [7.48, 2.19, 9.26], [5.98, 9.04, 1.96], [6.05, 3.69, 4.54], [0.75, 5.0, 2.42], [10.5, 10.15, 4.01], [6.18, 2.51, 7.11], [5.22, 4.96, 7.07], [8.26, 7.71, 10.31], [10.04, 0.34, 1.32], [6.39, 9.08, 5.12], [3.18, 8.95, 10.33], [5.35, 6.62, 4.93], [0.24, 7.49, 6.6], [5.11, 1.47, 3.55], [3.85, 7.16, 2.08], [1.07, 4.4, 9.96], [2.68, 8.36, 5.92], [6.97, 4.76, 0.06], [2.72, 0.16, 8.15], [9.6, 8.23, 2.01], [10.47, 2.75, 1.34], [5.26, 9.84, 9.07], [10.38, 7.12, 9.29], [2.08, 10.05, 2.36], [0.47, 9.34, 9.52], [7.46, 2.45, 1.75], [9.56, 5.89, 0.95], [8.37, 4.62, 3.03], [5.42, 7.5, 10.16], [0.25, 0.02, 7.38], [7.94, 10.31, 3.21], [1.21, 7.32, 3.44], [5.09, 7.96, 7.36], [2.96, 2.55, 1.17], [1.24, 7.34, 0.79], [9.86, 5.08, 7.76], [8.05, 9.93, 8.58], [9.88, 2.6, 4.33], [4.55, 2.38, 9.37], [1.88, 2.35, 3.41], [8.84, 10.28, 6.14], [5.23, 3.98, 1.79], [4.63, 0.59, 6.16], [8.4, 7.43, 7.15], [3.01, 5.24, 0.92], [1.85, 0.38, 5.38], [1.05, 2.76, 6.15], [3.85, 2.93, 5.47], [2.12, 2.78, 8.35], [7.54, 0.16, 0.5], [3.03, 4.73, 3.68], [2.64, 7.38, 8.47], [2.36, 5.48, 6.14], [10.3, 1.55, 9.31], [6.49, 6.13, 2.14], [1.94, 0.81, 10.46], [4.51, 4.91, 9.57]], "Zr": [[9.74, 8.89, 7.87], [6.56, 6.56, 6.75], [1.27, 1.3, 1.72], [3.84, 9.14, 1.76], [3.89, 3.01, 2.91], [0.11, 3.33, 8.31], [1.74, 9.13, 4.21], [8.9, 1.84, 0.24], [6.04, 3.79, 8.76], [3.91, 0.57, 9.8], [7.74, 1.22, 7.52], [6.42, 7.6, 3.42], [2.96, 3.73, 10.1], [1.1, 3.97, 4.43], [2.78, 1.61, 6.68], [6.91, 9.13, 10.15], [6.42, 0.7, 2.14]]}}, "density": {"method": "The volume that VASP's r²SCAN+rVV10 gave after the learned potential's quench.", "known_error": "It was 4% from the measured density (root mean square) in 45 oxide glasses and dense films.", "g_per_cm3": 5.82}, "thermal_conductivity": {"method": "Calculated by the harmonic theory of Allen and Feldman, in r²SCAN+rVV10 without spin, by our plane-wave PAW DFT code. That relaxed the cell's atoms again at its volume, to 0.003 eV/Å, and found its force constants by perturbation theory, at 500 eV and Γ. They were interpolated to 4×4×4 wavevectors, with the long-ranged forces of the Born charges. A mode's diffusivity sums its couplings to the others by the heat flux, and we gave that sum's delta function a Gaussian's standard deviation of 1.2 meV, which is four spacings of the lower half of the modes. The modes have Bose–Einstein statistics, and the structure is frozen at every temperature. Anharmonicity, the long free paths of sound waves, any electrons' heat and a film's interfaces are left out.", "known_error": "It usually reads low, and it failed its check on films. For about 55 bulk oxide glasses at room temperature, it gave a median 0.8 of the measured value, and 0.65 to 1.1 for eight in ten. About a quarter of those were measured as diffusivities, which we multiplied by our own heat capacities. For 19 oxide and nitride films the median was 0.8 too, but that range was 0.5 to 1.6, and it predicted the changes between one laboratory's films no better than assuming none. In–Zn and In–Ga–Zn oxides read 0.45 to 0.75, and no oxide of Hf or Zr could be checked. Other temperatures are nearly unchecked, and the cold values can be much lower still, as Si₃N₄'s was at 100 K.", "at_300_k_w_per_m_k": 0.996, "along_x_y_and_z_at_300_k_w_per_m_k": [1.06, 0.937, 0.988], "by_temperature_w_per_m_k": {"100 K": 0.432, "150 K": 0.639, "200 K": 0.797, "250 K": 0.913, "300 K": 0.996, "400 K": 1.1, "500 K": 1.16, "600 K": 1.2}}, "dielectric_response": {"method": "Perturbation theory in r²SCAN+rVV10 by our DFT code, on a shifted 2×2×2 mesh, with the ions' part from the harmonic modes at Γ. One soft mode can dominate that part in a cell.", "known_error": "These weren't themselves checked against measurements. In 356 oxide cells both constants were a median 2% above those of a method in VASP, whose static constant erred by about 25% against measured oxides. That one was 1.6 to 1.8 times too high for five of nine films with much La or Zr, and only 0.4 to 0.6 of the four highest measured constants, those of Nb₂O₅, SrTa₂O₆, LaLuO₃ and a bismuth borate.", "electronic_dielectric_constant": 4.16, "static_dielectric_constant": 20.7, "mean_born_charges_e": {"Al": 3.06, "Hf": 4.93, "O": -2.37, "Zr": 5.03}}, "run_times": ["r²SCAN+rVV10 relaxation, perturbation theory with a field and Allen–Feldman sums in our DFT code (102 atoms): 650 s on 16 vCPUs (AMD EPYC)."]}